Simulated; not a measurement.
{"formula": "Rb4CePa3O12", "space_group": "Im-3m", "property": "electric field gradients and quadrupole couplings", "method": {"name": "r²SCAN", "program": "dft", "known_error": "In our tests on 74 crystals, 83 quadrupole couplings of various elements lay typically 10% from the measured ones, and within 25% four times in five, though small ones can be far off."}, "notes": ["The gradients are for atoms at rest. Vzz is the tensor's principal value of largest size. A coupling is the size of eQVzz/h, for the isotope's tabulated quadrupole moment Q (Stone, IAEA, INDC(NDS)-0833, 2021). A site's number counts its element's sites in the structure's order.", "Spin–orbit coupling is left out, which can move the gradients at and beside Ce and Pa. In our tests it moved some heavy elements' by next to nothing, and Bi's in Bi₂Se₃ by over half.", "The remaining notes are on the crystal's structure and ground state.", "Few compounds of Pa have been made, so a missing competing phase is likelier than usual.", "r²SCAN leaves the 4f electron of trivalent Ce at the Fermi level, which can make an insulator a metal. A partly filled 4f shell has several states in r²SCAN, and a calculation can end in one that is up to 0.1 eV per atom above the lowest."], "caution": "Some of these results are doubtful; see the notes after them.", "structure": {"cell": {"a": 8.773}, "sites": [["Rb", "8c", 0.25, 0.25, 0.25], ["Ce", "2a", 0, 0, 0], ["Pa", "6b", 0, 0.5, 0.5], ["O", "12d", 0.25, 0, 0.5], ["O", "12e", 0.2572, 0, 0]], "relaxed_in": "r²SCAN", "starting_structure": "a calculated one from the Alexandria database"}, "values": {"sites": {"Rb": {"Vzz_1e21_V_per_m2": -0.06, "asymmetry": 0.0, "Vzz_axis": "along ⟨111⟩", "isotope": "87Rb", "quadrupole_coupling_size_MHz": 0.206, "highest_NQR_line_MHz": 0.103}, "Ce": {"Vzz_1e21_V_per_m2": 0.0}, "Pa": {"Vzz_1e21_V_per_m2": null}, "O1": {"Vzz_1e21_V_per_m2": 1.49, "asymmetry": 0.0, "isotope": "17O", "quadrupole_coupling_size_MHz": 0.923, "highest_NQR_line_MHz": 0.277}, "O2": {"Vzz_1e21_V_per_m2": 2.03, "asymmetry": 0.0, "isotope": "17O", "quadrupole_coupling_size_MHz": 1.26, "highest_NQR_line_MHz": 0.377}}}, "ground_state": {"method": "r²SCAN", "program": "dft", "energy_above_hull_meV_per_atom": 40, "magnetic_order": "none"}, "notes_on_the_results": {"notes": ["In 10²¹ V/m², Vzz comes out as +3.56 (asymmetry 0.00) at Pa. That isn't given as a value, since the f shell may be partly filled, and this calculation can't be relied on for which of its orbitals are filled.", "Among the atoms of Rb, Vzz lies along 4 different directions.", "At O1 and O2, a coarser mesh of k-points may change the gradient by up to a quarter, or by 0.04 × 10²¹ V/m² where it is small.", "The remaining notes are on the crystal's structure and ground state.", "The ground state's Fermi level lies about 0.2 eV below a gap of about 2.1 eV, with 1 hole between them for every 20 atoms. A functional without exact exchange, or a high symmetry, can spread out a carrier that the real crystal traps.", "Spin–orbit coupling takes the ground state's density of states at the Fermi level from 0.39 to 0.21 per eV per atom."]}, "run_times": {"this_property": ["r²SCAN single point with electric field gradients (20 atoms, 500 k-points): 30 s on 16 vCPUs (Intel Xeon).", "r²SCAN single point with electric field gradients (20 atoms, 7×7×7 k-mesh): 39 s on 4 vCPUs (Intel Xeon).", "Together these used 11 vCPU-minutes."]}}